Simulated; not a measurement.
{"formula": "Li3CeY2Te6", "space_group": "C2/m", "property": "electric field gradients and quadrupole couplings", "method": {"name": "r²SCAN+rVV10", "program": "dft", "known_error": "In our tests on 74 crystals, none a known magnet or with a U, 83 quadrupole couplings lay typically 10% from the measured ones, but small ones can be far off, and in four salts with nearly degenerate d orbitals Fe's Mössbauer splittings were mostly 1.6 to 3 times too large."}, "notes": ["The gradients are for atoms at rest. Vzz is the tensor's principal value of largest size. A coupling is the size of eQVzz/h, for the isotope's tabulated quadrupole moment Q (Stone, IAEA, INDC(NDS)-0833, 2021). A site's number counts its element's sites in the structure's order.", "Spin–orbit coupling is left out, which can move the gradients at and beside Ce and Te. In our tests it moved some heavy elements' by next to nothing, and Bi's in Bi₂Se₃ by over half.", "The gradients are those of the magnetic state, whose order, uneven filling of the orbitals or slight distortion can give a site a gradient or an asymmetry that the structure's symmetry forbids. Where it makes a site's atoms differ, the largest is given. An NQR line leaves out the hyperfine field of that order, which would split it.", "The remaining notes are on the crystal's structure and ground state.", "r²SCAN leaves the 4f electron of trivalent Ce at the Fermi level, which can make an insulator a metal. A partly filled 4f shell has several states in r²SCAN, and a calculation can end in one that is up to 0.1 eV per atom above the lowest.", "Beside the open 4f shell of trivalent Ce, Eu or Yb, the gap in r²SCAN+rVV10 usually opens at the 4f levels, and was 4 to 8 times too narrow in our tests on five oxides.", "r²SCAN+rVV10 can choose the wrong magnetic order, or give one to a crystal that really has none."], "caution": "The crystal's structure or ground state is in some doubt; see the notes after the results.", "values": {"sites": {"Li1": {"Vzz_1e21_V_per_m2": -0.029, "asymmetry": 0.27, "Vzz_axis": "towards a neighbouring Te", "isotope": "7Li", "quadrupole_coupling_size_MHz": 0.028, "highest_NQR_line_MHz": 0.014}, "Li2": {"Vzz_1e21_V_per_m2": 0.016, "asymmetry": 0.38, "Vzz_axis": "at 80° to its shortest bond (to Te)", "isotope": "7Li", "quadrupole_coupling_size_MHz": 0.015, "highest_NQR_line_MHz": 0.008}, "Ce": {"Vzz_1e21_V_per_m2": null}, "Y": {"Vzz_1e21_V_per_m2": -0.34, "asymmetry": 0.3}, "Te1": {"Vzz_1e21_V_per_m2": -3.4, "asymmetry": 0.24}, "Te2": {"Vzz_1e21_V_per_m2": -3.31, "asymmetry": 0.33}}}, "structure": {"cell": {"a": 7.589, "b": 13.146, "c": 7.467, "beta": 109.81}, "sites": [["Li", "2a", 0, 0, 0], ["Li", "4g", 0, 0.3337, 0], ["Ce", "2d", 0, 0.5, 0.5], ["Y", "4h", 0, 0.1668, 0.5], ["Te", "4i", 0.2436, 0, 0.7582], ["Te", "8j", 0.243, 0.1712, 0.2428]], "relaxed_in": "r²SCAN+rVV10", "starting_structure": "a calculated one from the Alexandria database"}, "ground_state": {"method": "r²SCAN+rVV10", "program": "dft", "energy_above_hull_meV_per_atom": 7, "magnetic_order": "ferromagnetic", "kind_of_order_is_decided_in_this_method": false}, "notes_on_the_results": {"notes": ["In 10²¹ V/m², Vzz comes out as +0.64 (asymmetry 0.42) at Ce. That isn't given as a value, since the f shell may be partly filled, and this calculation can't be relied on for which of its orbitals are filled.", "The remaining notes are on the crystal's structure and ground state.", "The magnetic order is undecided, since the lowest states are too close to rank with confidence. The spins lie 7.5 Å or more apart and hardly couple, so they would be paramagnetic at all but the lowest temperatures."]}, "run_times": {"this_property": ["r²SCAN+rVV10 single point with electric field gradients (12 atoms, 120 k-points, spin-polarised): 78 s on 16 vCPUs (Intel Xeon)."]}}